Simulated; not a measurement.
{"film": "NiSi", "face": "NiSi(010)", "precursor": "Ni(CO)4", "co_reactants": ["SiH2I2"], "about": "A calculated cycle of thermal atomic layer deposition (ALD), in growth on one face of the film itself, so it says nothing of nucleation on another material. Its values are calculated, and use a measurement only where they say so. The precursor and the process may never have been tried, and volatility wasn't calculated. * marks an adsorbed species, (g) a gas and (s) a solid. Formulas show which atoms are joined, and no multiple bonds.", "caveat": "In rev-vdW-DF2's tests of this slab with Cl, CO and an adatom, a finer k-mesh than the energies' moved an energy of adsorption by up to 0.01 eV (0.9%), a wider cell (where the site was the same) by 0.05 eV (3.9%), and more held layers by 0.03 eV (2.3%), where the percentages are of those energies' mean size. Large adsorbates in the wide cell also shift the top atoms sideways, by up to 0.5 Å, which those tests don't cover. ", "series": ["Thermal ALD on NiSi(010) with SiH2I2, in which the metal's precursor changes", "Thermal ALD on NiSi(010) from Ni(CO)4, in which the co-reactant changes", "Thermal ALD from Ni(CO)4 and SiH2I2, in which the film or its face changes"], "conditions": "Ni(CO)4 at 10 Pa for 2 s, then SiH2I2 at 100 Pa for 10 s, each followed by 5 s in vacuum.", "method": {"slab": "The slab was cut from the crystal at rev-vdW-DF2's lattice (a = 5.156, b = 3.364, c = 5.600 Å), and is 6.7 Å thick, with its lowest 40% of atoms held and Ni and Si outermost. In rev-vdW-DF2 its surface energy is 16% above that of the lowest face that was tried, (111), at chemical potentials midway between those of the film's equilibria with its two neighbouring solids.", "dft": "Plane-wave PAW DFT in our DFT code. Each adsorbed fragment and each step was calculated alone on a slab about 11 to 14 Å wide. Learned potentials proposed poses and paths, and rev-vdW-DF2 gave the structures and the adsorbates' harmonic vibrations. r²SCAN+rVV10, optB88-vdW and RPBE are single points on those. optB88-vdW is close kin to rev-vdW-DF2, so their agreement shows little. RPBE has no dispersion, and can leave a molecule unbound on those structures, which acts as a false barrier to its landing, so its kinetics means little for bulky precursors.", "network": "The steps were listed by rule: the loss of each ligand, the scissions of small fragments, chosen transfers of H and of ligands, and the ways to volatile products. A step outside that list may be faster. A metal complex or silane that any of our cycles doses is taken only in the pose in which it lands, even where a step makes it on the face. Some have a form that is lower by 0.2 to about 2 eV, so such a step can be far too slow. No step here joins C* to C2*, which can matter. ", "rates": "Harmonic transition-state theory, on the adsorbates' own modes less a saddle's lowest, with those under 50 cm⁻¹ raised to that, and ideal gases with their full entropy. There's no tunnelling, and equivalent paths count once. Diffusion and a molecule's landing in its adsorbed state are assumed to have no barrier. An atom joins or leaves a solid, with no barrier, as a bare adatom. On a flat face a lone one usually lies well above the solid, so the last ligand may leave more easily at a real step or island. A metal atom can also do so with one of the face's O, as at a kink, and in a further run with one halogen. Either can give etching, which may or may not be real. Where DFT's layers of a compound film's own elements, or of Al or Zn, gather into islands, atoms also pass straight between those and the solids, which can speed etching as well as growth, though a step's values are a lone adatom's. Other atoms first have to leave theirs.", "simulation": "Our own mean-field rate equations, with 15 sites a nm² and nothing fitted to measurements, ran from the clean face for up to 100 cycles. Residues can go on building up for thousands, so even a growth that isn't marked as still changing may later fall, or stop. By-products never return, one with a metal, Si or B but no C or H leaves no faster than its vapour pressure in that functional allows (where it isn't also a reactant, and the calculated solids and 100 Pa of O2 can make it up; RPBE's is often many powers of ten above the others', and can give false etching), and the face keeps its structure. In a cycle, residues stay on top and block the face, and a solid that their chemical potentials favour is only noted. The precursor was also run by itself, on the steps that all its cycles on this face share, and once more with its metal's carbides, nitrides, oxides and phosphides free to grow and one atomic layer of the film within reach. Any carbon of its own can also become graphite, with no barrier, in a third such run, and in no other. In those three its own O, and its N except on a nitride, are crowded as its other fragments are. No other solid has a surface of its own, so the model can miss the growth of an oxide that ends a real window. The cycles ended sooner only where they repeated exactly, or were very slow to integrate. Any others are marked as still changing if their deposit varied by over 5% plus 0.005 atoms a nm² in the last 30, unless they swing. A swing's mean can depend on the time steps. The metal and each calculated compound of the film's two elements can grow, with no barrier to nucleation or to mixing, though a bare metal atom reaches a compound only through its pure solid, and one atomic layer of the earlier film can react in each cycle, or in the whole of a reactant's run by itself. Many windows rest on that depth. Si or B that nothing takes up stays adsorbed, so its dose limits itself by assumption. Bare foreign adatoms that are under 1e-20 a site name no solid, unless the face also holds islands of them, or bare carbon chains.", "crowding": "A fragment's binding weakens as in DFT's layers of it, or of one with the same two or more atoms other than H, and steeply beyond the densest, which a small cell can make too sharp for a large ligand. Any other, and NH3, is raised by the layer's spreading pressure times its van der Waals footprint, and if it's volatile by at most its binding. Any attraction in DFT's layers is left out, unless single atoms gather into islands. A gas with a calculated vapour pressure counts as volatile above 1e-4 Pa, a sharp switch that can itself start or stop the growth. Only this cycle's own layers lend their curves, so another cycle on this face may crowd the same fragment differently. A molecule that may lie on top of the layer takes almost no room, so one that evaporates slowly can pile up past a layer. A metal complex's saddle is raised as its reactants are, and any other by the mean of its two sides. There are no hydrogen bonds between unlike species, so NH3 and H2O are hindered too much. In 5678 of our rev-vdW-DF2 calculations of a fragment or a saddle in a layer of another, made after this rule was chosen, the mean rise was 0.52 eV, and 0.80 eV by this rule, whose mean error was 0.50 eV (77% of the rises' mean size). 40% of those layers were of O, CO, Cl or F, and 75% on pure metals. A full layer can jam, since a step's products need their whole size in it, which can give a false lack of growth. Growth can be very sensitive to those sizes: making one residue 7% smaller cut one cycle's a hundredfold, and giving fragments that differ only in H their own sizes, in place of one, moved some onsets by over 200 K, in several functionals alike. The model also assumes that H crowds only H, that bare metal atoms crowd only each other, that a co-reactant's own O, N, halogen, Si, B, Al or Zn species crowd only each other (but for O beside a halide or oxide precursor), and that all the rest crowd each other. In DFT's layers those groups do crowd each other. The assumption stands in for a real layer's defects and for reactions on top of it, so the groups' amounts can add up to more than a real face holds. One further run has a single group."}, "checks_against_measurements": ["This model missed our pass mark against published processes (70% of each outcome right, and temperatures within 50 K, better than guessing their median and 75% in order). So did an earlier version, whose cases guided its changes. It ran at its own doses, on flat faces, and is fitted to no case, but wasn't built blind to any. Growth counted, self-limited or not, at any temperature that the paper tried, unless one foreign solid stayed favoured. The figures are rev-vdW-DF2's. Its new cases are too few for a pass. Of 6 processes that grew the metal, it grew it in 3, but all of those are just old cases with one more dose. In 6 that grew an oxide or a nitride, it grew no metal, but nothing else either. For 7 precursors, its temperatures of decomposition were a mean 219 K from the published ones (42% of the absolute temperature; +162 K with its sign), or 120 K (23%; +40 K) if their carbon can become graphite, against 85 K for guessing their median. Many of the published ones are only upper bounds, and one is disputed. On the old cases, which are no test of the changes, it grew the metal in 19 of the 24 that did (RPBE in 4, and rev-vdW-DF2 in 2 if every adsorbate crowds every other), and wrongly in 3 of the 11 that didn't. It was off by 78 K (16%; +58 K) in 18 lowest reported temperatures of growth, against 47 K for guessing, and by 267 K (50%; +255 K) in 8 of decomposition, or 126 K (24%; +37 K) with graphite, against 86 K. Temperatures outside 50 to 650 °C count as those ends, and without graphite 9 of the 15 precursors didn't decompose below 650 °C. Most of the processes that grew the metal burn the ligands of Ru, Rh or Ir, and none confirms the model's growth from a chloride, or of a silicide or an aluminide.", "The model also missed our pass mark on published processes for Co, Cu, Ni, Pt, W and four nitrides, with no silicide or aluminide among them. They were listed beforehand, but the model was then changed after runs on closely related cycles, and a few weren't calculated. In rev-vdW-DF2 it grew the metal in 13 of 15 that did (7 if every adsorbate crowds every other, and 4 in RPBE), though two of those were only a Cu precursor's own decomposition. The count stayed at 13 until more of nitrogen's steps were added, which made it 14, but that came after these results had been seen, so the gain is no test. It grew the metal in just 2 of 12 more that had been set aside as poorer tests. It grew a conducting nitride in 2 of 10 that did, and only from 450 °C. Of 28 that gave an oxide, another nitride or nothing, it wrongly grew the conductor in 11 (4 with that crowding), and nothing in 14. With O₂ or O₃ as the only co-reactant, all 12 processes of Co, Cu, Ni and W really gave oxides, but it gave the metal in 7. It was off by a mean 122 K (23% of the absolute temperature; +89 K with its sign) in 11 lowest reported temperatures of growth, most of all on the nitrides, against 79 K for guessing their median. In 11 temperatures of decomposition, many only bounds and none on Cu or Ni, it was off by 264 K (51%; +264 K), or 135 K (26%; +84 K) with graphite, against 66 K. Those figures count as 650 °C the 2 that didn't grow below that, and the 7 that didn't decompose (1 with graphite).", "Against the tabulated enthalpies of 26 whole reactions of 12 precursors (halides, carbonyls and RuO₄), for each molecule of precursor, the mean absolute error was 1.57 eV (47% of the mean size) in rev-vdW-DF2, 1.59 (47%) in r²SCAN+rVV10, 1.94 (57%) in optB88-vdW and 1.76 (52%) in RPBE. Every one was too far uphill in every method, so the methods' spread doesn't show this error. VASP repeated three of them in all but RPBE, and was a further 0.05 to 0.36 eV uphill (2% to 13% of the error). In rev-vdW-DF2, 93 differences between them of over 0.3 eV (5.1 on average) were 15% off, and 95% had the right sign. So rev-vdW-DF2 missed our pass mark (0.5 eV and 15%). For 3 that burn two precursors' ligands, the mean absolute error was 5.53 eV (8.9% of the mean size) in rev-vdW-DF2, 4.46 (7.1%) in r²SCAN+rVV10, 5.67 (9.1%) in optB88-vdW and 4.88 (7.8%) in RPBE. So rev-vdW-DF2 missed our pass mark (the same).", "Against 15 barriers of small molecules on Ru, Rh, Ir and NiAl, derived from measurements (three are those of functionals that match molecular beams, one of them RPBE), the mean absolute error was 0.41 eV (46% of the mean size) in rev-vdW-DF2, 0.50 (55%) in r²SCAN+rVV10, 0.35 (39%) in optB88-vdW and 0.16 (18%) in RPBE. On average rev-vdW-DF2 put the 7 from the gas 0.56 eV (77%) too low, the 5 splittings on the surface 0.29 eV (31%) too low and the 3 recombinations 0.28 eV (22%) too high. In rev-vdW-DF2, 29 differences between them of over 0.2 eV (0.87 on average) were 58% off, and 86% had the right sign. So rev-vdW-DF2 missed our pass mark (0.2 eV and 25%, with differences under 50% off and 85% right in sign). RPBE met it. Trends between faces are barely tested. No measured case had a halogen, a precursor or a large ligand, or was on Mo or a silicide.", "Against 9 binding energies of H, O and small molecules on Ru, Rh and Ir, derived from measurements, the mean absolute error was 0.33 eV (29% of the mean size) in rev-vdW-DF2, 0.49 (43%) in r²SCAN+rVV10, 0.33 (29%) in optB88-vdW and 0.29 (25%) in RPBE. In rev-vdW-DF2, all of them were too strong. RPBE's error is mostly that of NH₃ and two alkanes, which it binds too weakly or not at all. In rev-vdW-DF2, 7 differences between them of over 0.2 eV (0.61 on average) were 25% off, and 100% had the right sign. So rev-vdW-DF2 missed our pass mark (0.2 eV and 25%, with differences under 50% off and 85% right in sign). Trends between faces are barely tested. No measured case had a halogen, a precursor or a large ligand, or was on Mo or a compound."], "this_network": {"fragments": 57, "steps": {"with a saddle": 75, "with no saddle on their lowest proposed path": 5, "dropped, since a fragment of theirs falls apart by itself": 3, "left out for want of a value": 1}, "layers": 15, "left_out": ["SiI* + H* → HI* + Si*"]}, "how_steps_are_given": "Each functional's list is the reaction energy and the barrier (electronic, in eV), and log10 of the rate constant per second at 200, 300 and 400 °C. All are for the bare face, and count from reactants that lie apart, so crowding changes them. A rate is the constant times each reactant's coverage, and a landing's is for one site at its dose's pressure. The bonds and the prefactor are rev-vdW-DF2's, and the prefactor goes with the electronic barrier at 300 °C. The lists of fastest steps rank only scissions, chosen transfers and desorption, and not additions or most other reverse steps, which may be faster.", "cycle": {"simulation": "rev-vdW-DF2's at 50 °C", "outcome": "unlimited growth, off the film's composition", "its last cycle's balance for each Ni atom, to two figures, without traces but with side reactions, which an endless supply of gas can make huge": "Ni(CO)4(g) → Ni(s) + 4 CO(g)", "route": "One closed route along that cycle's net flows, for one unit of Ni. Others run beside it, so its net reaction needn't be the balance. On balance this route takes up no SiH2I2.", "net": {"reaction": "Ni(CO)4(g) → Ni(s) + 4 CO(g)", "electronic energy, and free energy at 200, 300 and 400 °C with each gas at 1 bar, in eV": {"rev-vdW-DF2": [2.85, 0.69, 0.28, -0.12], "r²SCAN+rVV10": [2.96, 0.81, 0.4, 0.0], "optB88-vdW": [2.76, 0.6, 0.19, -0.21], "RPBE": [2.65, 0.5, 0.09, -0.31]}, "agreement": "The functionals agree on the sign at 300 °C, where they differ by up to 0.31 eV, or 129% of its mean size.", "by_other_methods": {"about": "Enthalpy at 298 K, partly from measurement. The gases and the solid's free atoms are in each method, in Gaussians, with rev-vdW-DF2's vibrations. The atoms condense by their elements' measured enthalpies of sublimation (CRC Handbook, 2000), and a compound forms from its elements in rev-vdW-DF2. It has no spin–orbit coupling, whose lowering of a heavy atom would put deposition further downhill. No rate or simulation uses it. Against the tabulated enthalpies of 12 reductions of gaseous halides and oxides by H₂, the mean absolute error was 0.46 eV (20% of the mean size) in ωB97M-V, 0.55 (23%) in ωB97M(2) and 0.35 (15%) in CCSD(T). So ωB97M-V missed our pass mark (0.5 eV and 15%). On the 26 reactions by which the slabs' methods were checked, the mean absolute error was 0.72 eV (21% of the mean size) in ωB97M-V, 0.85 (25%) in ωB97M(2) and 0.32 (9.4%) in CCSD(T). On the 3 that burn ligands, the mean absolute error was 1.68 eV (2.7% of the mean size) in ωB97M-V, 1.68 (2.7%) in ωB97M(2) and 0.32 (2.1%) in CCSD(T) (on the 1 that gave a value). No scored case had Rh or Ir. The double hybrid ωB97M(2) can break down on Ni and Co complexes: it gives 4.0 eV for Ni(CO)4 → Ni + 4 CO, over twice CCSD(T)'s 1.9. No scored case had Co.", "enthalpy_at_25_°C_eV": {"CCSD(T)": 1.86, "ωB97M-V": 0.74, "ωB97M(2)": 4.01}}}, "doses": [{"dose": "Ni(CO)4", "sum": "Ni(CO)4(g) → Ni(s) + 4 CO(g)", "steps": [{"step": "Ni(CO)4(g) → Ni(CO)4*", "rev-vdW-DF2": [-1.56, 0.0, 3.8, 3.7, 3.7], "r²SCAN+rVV10": [-1.94, 0.0, 3.8, 3.7, 3.7], "optB88-vdW": [-1.48, 0.0, 3.8, 3.7, 3.7], "RPBE": [0.01, 0.01, -2.1, -2.0, -1.8]}, {"step": "Ni(CO)4* → Ni(CO)3* + CO*, with no saddle by assumption", "note": "Many starts of Ni(CO)4* fell apart as they relaxed on the learned potential PET-MAD, so the simulation lets it split and rejoin with no saddle, beside any path that has one. DFT didn't test that.", "reaction_energy_eV": {"rev-vdW-DF2": -0.8, "r²SCAN+rVV10": -0.78, "optB88-vdW": -0.82, "RPBE": -1.05}}, {"step": "Ni(CO)3* → Ni(CO)2* + CO*", "rev-vdW-DF2": [-0.35, 0.14, 11.5, 11.8, 12.0], "r²SCAN+rVV10": [-0.36, 0.15, 11.4, 11.7, 11.9], "optB88-vdW": [-0.33, 0.1, 11.9, 12.1, 12.3], "RPBE": [-0.43, 0.11, 11.8, 12.1, 12.2], "bonds_at_the_saddle": "Ni–C 3.15 Å", "log10_prefactor": 13.0}, {"step": "Ni(CO)2* → Ni(CO)* + CO*", "rev-vdW-DF2": [-0.26, 0.04, 12.2, 12.3, 12.3], "r²SCAN+rVV10": [-0.32, 0.01, 12.5, 12.5, 12.5], "optB88-vdW": [-0.27, 0.04, 12.2, 12.3, 12.3], "RPBE": [-0.29, 0.02, 12.4, 12.4, 12.5], "bonds_at_the_saddle": "Ni–C 2.40 Å", "log10_prefactor": 12.6}, {"step": "Ni(CO)* → Ni* + CO*", "note": "Its lowest proposed path had no saddle. Any further barrier is the height of a pose on that path over the lowest one.", "rev-vdW-DF2": [0.46, 0.49, 7.9, 8.9, 9.6], "r²SCAN+rVV10": [0.52, 0.54, 7.4, 8.5, 9.2], "optB88-vdW": [0.45, 0.49, 7.9, 8.9, 9.6], "RPBE": [0.49, 0.49, 7.8, 8.7, 9.4], "log10_prefactor": 13.2}, {"step": "CO* → CO(g)", "times": "4", "rev-vdW-DF2": [1.24, 1.24, 3.1, 5.3, 6.7], "r²SCAN+rVV10": [1.35, 1.35, 1.9, 4.3, 5.9], "optB88-vdW": [1.2, 1.2, 3.5, 5.5, 7.0], "RPBE": [0.86, 0.86, 7.1, 8.5, 9.5], "log10_prefactor": 16.1}, {"step": "Ni* → Ni(s)", "reaction_energy_eV": {"rev-vdW-DF2": 0.43, "r²SCAN+rVV10": 0.46, "optB88-vdW": 0.39, "RPBE": 0.47}}]}]}, "competing_reactions": {"fastest_steps_of_each_reactant_and_ligand": {"Ni(CO)4*": [{"step": "Ni(CO)4* → Ni(CO)3* + CO*, with no saddle by assumption", "values": "as above"}, {"step": "Ni(CO)4* → Ni(CO)3* + CO*", "rev-vdW-DF2": [-0.8, 0.24, 10.1, 10.6, 10.9], "r²SCAN+rVV10": [-0.78, 0.27, 9.8, 10.3, 10.7], "optB88-vdW": [-0.82, 0.2, 10.5, 10.9, 11.2], "RPBE": [-1.05, 0.18, 10.7, 11.1, 11.3], "bonds_at_the_saddle": "Ni–C 2.12 Å", "log10_prefactor": 12.7}, {"step": "Ni(CO)4* → Ni(CO)4(g)", "rev-vdW-DF2": [1.56, 1.56, 2.1, 4.9, 6.9], "r²SCAN+rVV10": [1.94, 1.94, -2.0, 1.6, 4.1], "optB88-vdW": [1.48, 1.48, 3.0, 5.7, 7.5], "RPBE": [-0.01, 0.0, 13.0, 13.1, 13.1], "log10_prefactor": 18.7}], "SiH2I2*": [{"step": "SiH2I2* → SiH2I* + I*", "rev-vdW-DF2": [-0.07, 0.09, 11.4, 11.6, 11.7], "r²SCAN+rVV10": [-0.08, 0.09, 11.5, 11.6, 11.7], "optB88-vdW": [-0.06, 0.08, 11.6, 11.7, 11.8], "RPBE": [-0.1, 0.05, 11.9, 11.9, 12.0], "bonds_at_the_saddle": "Si–I 4.25 Å", "log10_prefactor": 12.4}, {"step": "SiH2I2* → SiHI2* + H*", "rev-vdW-DF2": [0.01, 0.77, 5.3, 6.6, 7.5], "r²SCAN+rVV10": [0.06, 0.88, 4.1, 5.6, 6.7], "optB88-vdW": [0.07, 0.89, 4.1, 5.6, 6.6], "RPBE": [0.13, 0.64, 6.7, 7.7, 8.5], "bonds_at_the_saddle": "Si–H 2.09 Å", "log10_prefactor": 13.4}, {"step": "SiH2I2* → SiH2I2(g)", "rev-vdW-DF2": [2.01, 2.01, -3.9, -0.4, 2.1], "r²SCAN+rVV10": [2.27, 2.27, -6.7, -2.6, 0.2], "optB88-vdW": [2.01, 2.01, -3.9, -0.3, 2.2], "RPBE": [0.78, 0.78, 9.2, 10.5, 11.3], "log10_prefactor": 17.3}], "CO*": [{"step": "CO* → CO(g)", "values": "as above"}, {"step": "CO* → C* + O*", "rev-vdW-DF2": [-0.96, 1.16, 0.0, 2.1, 3.5], "r²SCAN+rVV10": [-1.22, 1.08, 0.9, 2.8, 4.2], "optB88-vdW": [-1.0, 1.17, -0.1, 2.0, 3.4], "RPBE": [-0.62, 1.45, -3.1, -0.5, 1.3], "bonds_at_the_saddle": "C–O 2.09 Å", "log10_prefactor": 12.3}]}, "the_precursor_alone": {"about": "One dose and purge of the precursor on the clean face at 400 °C, in rev-vdW-DF2's simulation.", "gases_given_off_less_taken_up_per_nm2": {"CO(g)": 58000, "Ni(CO)4(g)": -14000}, "left_on_each_nm2": {"Ni*": 7.0}, "one_of_its_routes": "Ni(CO)4(g) → Ni(s) + 4 CO(g)", "steps": [{"step": "Ni(CO)4(g) → Ni(CO)4*", "values": "as above"}, {"step": "Ni(CO)4* → Ni(CO)3* + CO*, with no saddle by assumption", "values": "as above"}, {"step": "Ni(CO)3* → Ni(CO)2* + CO*", "values": "as above"}, {"step": "Ni(CO)2* → Ni(CO)* + CO*", "values": "as above"}, {"step": "Ni(CO)* → Ni* + CO*", "values": "as above"}, {"step": "CO* → CO(g)", "times": "4", "values": "as above"}, {"step": "Ni* → Ni(s)", "values": "as above"}]}, "by_thermodynamics": {"about": "Each reactant's most favourable overall reaction by itself or with the film, whatever its rate, among the calculated solids and this network's gases, by rev-vdW-DF2's free energy at 300 °C.", "Ni(CO)4": {"reaction": "13 NiSi(s) + Ni(CO)4(g) → 7 Ni2Si(s) + 2 SiO2(s) + 4 SiC(s)", "electronic energy, and free energy at 200, 300 and 400 °C with each gas at 1 bar, in eV": {"rev-vdW-DF2": [-12.35, -10.61, -10.28, -9.92], "r²SCAN+rVV10": [-14.28, -12.54, -12.2, -11.85], "optB88-vdW": [-12.99, -11.25, -10.92, -10.56], "RPBE": [-9.43, -7.69, -7.36, -7.01]}, "agreement": "The functionals agree on the sign at 300 °C, where they differ by up to 4.84 eV, or 47% of its mean size."}, "SiH2I2": {"reaction": "1/2 NiSi(s) + SiH2I2(g) → 1/2 NiSi2(s) + 1/2 SiI4(g) + H2(g)", "electronic energy, and free energy at 200, 300 and 400 °C with each gas at 1 bar, in eV": {"rev-vdW-DF2": [-0.11, -0.29, -0.32, -0.36], "r²SCAN+rVV10": [-0.12, -0.3, -0.33, -0.36], "optB88-vdW": [-0.04, -0.22, -0.26, -0.29], "RPBE": [0.05, -0.13, -0.16, -0.19]}, "agreement": "The functionals agree on the sign at 300 °C, where they differ by up to 0.17 eV, or 64% of its mean size."}}, "decomposition_in_the_gas": {"method": "Single points in Gaussian bases in our DFT code, on PBE0-D3(BJ) structures, for the single steps that a search with the learned potential OrbMol-v2 found likeliest. Saddles have transition-state theory's rates, and bonds that break without one a ceiling, from rejoining at every collision. The rates are for 10 Pa of the vapour in 100 Pa of N2, and are forward ones alone, so less is lost where the products rejoin. Surfaces, chains and routes of several steps aren't counted, and can be far faster. Against 5 measured rates of silanes' and aluminium alkyls' eliminations at high pressure, the rates were off by a mean factor of 18.1 in ωB97M-V, 19.8 in PBE0-D3(BJ) and 86.0 in r²SCAN-D4. As free-energy barriers, in ωB97M-V, 8 differences between them of over 0.2 eV (0.68 on average) were 29% off, and 100% had the right sign. So ωB97M-V missed our pass mark (tenfold, with differences under 50% off and 85% right in sign). No transition metal's rate was checked, nor the slowing at low pressure. These rates aren't in the simulation.", "Ni(CO)4": {"fastest_at_400_°C": "Ni(CO)4 → Ni(CO)3 + CO", "doubts": ["Some of these results are doubtful; see the notes after them."], "log10 of a ceiling on the calculated channels' forward rate per second at 200, 300 and 400 °C": {"ωB97M-V": [4.4, 5.4, 6.0], "PBE0-D3(BJ)": [3.4, 4.7, 5.5], "r²SCAN-D4": [1.8, 3.6, 4.7], "ωB97M(2)": [0.3, 2.5, 3.9], "CCSD(T)": [2.6, 4.2, 5.1]}, "notes_on_the_results": {"doubts": ["ωB97M-V's energy of Ni(CO)4 → Ni(CO)3 + CO is 29 kJ/mol below CCSD(T)'s 131 (both electronic), so the main value is unsure."]}}, "SiH2I2": {"fastest_at_400_°C": "SiH2I2 → SiHI + HI", "log10 of the calculated channels' forward rate per second at 200, 300 and 400 °C": {"ωB97M-V": [-13.2, -8.7, -5.7], "PBE0-D3(BJ)": [-14.2, -9.5, -6.2], "r²SCAN-D4": [-14.1, -9.3, -6.1], "ωB97M(2)": [-13.8, -9.3, -6.1], "CCSD(T)": [-13.5, -9.0, -5.8]}}}}, "simulated_growth": {"about": "Simulated every 25 °C. Growth is the metal's atoms a nm² in the last cycle, and counts from 0.15. It's unlimited, as in chemical vapour deposition, if it's over 30 or if a dose of the precursor by itself still deposits over a quarter as much after 200 to 1,900 s of it, on the shared steps, which lack any traps or routes that this cycle's add. That deposit may then still be changing, by tenfold or more. What one reactant deposits otherwise is named at about that share, and etching is a net loss of the metal. Such rates assume an endless supply of gas. Self-limited growth needn't be saturated, since the cycle may clear the residues that stop a reactant by itself. A window is where growth is self-limited, the metal's share of the deposit is within 9 at.% of the film's, the precursor doesn't go on depositing with its residues, and no foreign solid is named. One is named only if it's favoured at the end of every dose (in unlimited growth, of the precursor's), among the elements and the incomplete set of compounds, nearly all binary, that were calculated. The face also has to hold over one atom a nm² of each of its foreign elements, even if only in whole ligands, so a solid may be favoured within a window too. Of several, the one that gains most for each of its atoms is named, though another may be more stable. Where the cycles swing, and no solid passes that test in all of them, one that passes it in over half of them is named. All four functionals put every checked deposition from a halide, a carbonyl or RuO4 too far uphill, by about half of its enthalpy's mean size, so a lack of growth, or etching, may be false even where they agree.", "doubt": "At 425 °C in RPBE the deposit's ratio of Si to Ni is over an eighth off 1, so some or all of it is another silicide or the metal, though it counts as NiSi. Any metal from the precursor by itself grows at this compound face's rates, though it would soon cover the face, so such growth may be false. The precursor's carbon has no sink in the model's main runs, so any that stays shuts the face, and limits the growth by assumption. A lack of deposition by the precursor alone, or a window's upper end, is therefore no sign that it's stable. In the other limit, if its carbon can also become graphite with no barrier, which may be too easy, the precursor alone first goes on depositing at 50 °C in rev-vdW-DF2. Only bare C atoms and chains become graphite, so any other fragments can jam the face, and delay that by over 100 K. Near or below the simulated amounts of Ni*, DFT's layers rebuild the face or react, so their saturation is unsure, and a real face may go on reacting.", "rev-vdW-DF2": {"outcomes": {"50 to 75 °C": "unlimited growth, off the film's composition", "100 to 450 °C": "unlimited growth, off the film's composition, with solid C favoured", "475 to 650 °C": "unlimited growth, off the film's composition, with solid C favoured; the precursor by itself deposits more if its residues can form Ni3C (which is unstable to its elements at 300 °C, and so stands for an impure film)"}, "°C": [100, 150, 200, 250, 300, 350, 400], "Ni in a cycle": [12, 42, 150, 520, 1800, 5200, 14000], "Si in a cycle": [0, 0.0054, 0.093, 0.88, 6.4, 35, 130], "Ni from the precursor alone, with no sink for its carbon": [12, 42, 150, 520, 1800, 5300, 14000], "Ni from the precursor alone, if its residues can form solids, and its carbon graphite, with no barrier": [12, 42, 150, 520, 1800, 5300, 14000], "C left in broken ligands by its first dose": [0, 0, 0, 0, 0, 0, 0.013]}, "r²SCAN+rVV10": {"outcomes": {"50 °C": "no growth of NiSi, with solid NiI2 favoured", "75 to 100 °C": "unlimited growth, off the film's composition, with solid NiI2 favoured", "125 to 425 °C": "unlimited growth, off the film's composition, with solid C favoured", "450 to 650 °C": "unlimited growth, off the film's composition, with solid C favoured; the precursor by itself deposits more if its residues can form Ni3C (which is unstable to its elements at 300 °C, and so stands for an impure film)"}, "°C": [100, 150, 200, 250, 300, 350, 400], "Ni in a cycle": [5.7, 89, 300, 890, 2600, 6700, 16000], "Si in a cycle": [0, 0, 0.032, 0.31, 2.4, 14, 66], "Ni from the precursor alone, with no sink for its carbon": [5.7, 89, 300, 890, 2600, 6800, 16000], "Ni from the precursor alone, if its residues can form solids, and its carbon graphite, with no barrier": [5.7, 89, 300, 890, 2600, 6800, 17000], "C left in broken ligands by its first dose": [0, 0, 0, 0, 0, 0, 0.027], "at_50_°C_where_the_cycles_give_no_growth": {"left_on_each_nm2": {"Ni*": 6.9, "H*": 6.1, "Ni(CO)*": 5.6, "NiI*": 2.1}, "most_limiting_step": "CO* → CO(g), in the dose and purge of Ni(CO)4. Its barrier on the bare face is 1.35 eV. Made ten times faster both ways, it raises the growth a few cycles later from 0.13 to 0.64, the most of 4 tried that pile up no residue. Over the last 20 of 200 more cycles the mean growth is 0.64 with that haste, and 0.13 without."}}, "optB88-vdW": {"outcomes": {"50 to 100 °C": "unlimited growth, off the film's composition", "125 to 425 °C": "unlimited growth, off the film's composition, with solid C favoured", "450 to 650 °C": "unlimited growth, off the film's composition, with solid C favoured; the precursor by itself deposits more if its residues can form Ni3C (which is unstable to its elements at 300 °C, and so stands for an impure film)"}, "°C": [100, 150, 200, 250, 300, 350, 400], "Ni in a cycle": [15, 52, 200, 730, 2500, 7700, 21000], "Si in a cycle": [0, 0, 0.096, 0.91, 6.6, 37, 160], "Ni from the precursor alone, with no sink for its carbon": [15, 52, 200, 730, 2500, 7600, 20000], "Ni from the precursor alone, if its residues can form solids, and its carbon graphite, with no barrier": [15, 52, 200, 730, 2500, 7700, 21000], "C left in broken ligands by its first dose": [0, 0, 0, 0, 0, 0, 0.0096]}, "RPBE": {"outcomes": {"50 to 250 °C": "no growth of NiSi", "275 to 425 °C": "unlimited growth", "450 to 650 °C": "unlimited growth, off the film's composition"}, "°C": [100, 150, 200, 250, 300, 350, 400], "Ni in a cycle": [0.067, 0.11, 0.12, 0.14, 0.16, 0.19, 0.22], "Si in a cycle": [0.033, 0.056, 0.12, 0.14, 0.16, 0.18, 0.23], "Ni from the precursor alone, with no sink for its carbon": [0, 0.0083, 0.036, 0.078, 0.14, 0.18, 0.22], "Ni from the precursor alone, if its residues can form solids, and its carbon graphite, with no barrier": [0, 0.0083, 0.036, 0.078, 0.14, 0.18, 0.22], "C left in broken ligands by its first dose": [0, 0, 0, 0, 0, 0, 0], "at_250_°C_where_the_cycles_give_no_growth": {"left_on_each_nm2": {"SiI*": 6.3, "Si*": 0.33}, "most_limiting_step": "Ni(CO)4(g) → Ni(CO)4*, in the dose and purge of Ni(CO)4. Its barrier on the bare face is 0.01 eV. Made ten times faster both ways, it raises the growth a few cycles later from 0.14 to 0.26, the most of 14 tried that pile up no residue. Over the last 20 of 200 more cycles the mean growth is 0.26 with that haste, and 0.14 without."}}, "rev-vdW-DF2, if every adsorbate crowds every other": {"50 to 150 °C": "no growth of NiSi", "175 to 600 °C": "unlimited growth, off the film's composition", "625 to 650 °C": "no growth of NiSi"}, "rev-vdW-DF2, if a metal atom can join or leave the film with one halogen, as at a kink": {"50 to 75 °C": "unlimited growth, off the film's composition", "100 to 450 °C": "unlimited growth, off the film's composition, with solid C favoured", "475 to 650 °C": "unlimited growth, off the film's composition, with solid C favoured; the precursor by itself deposits more if its residues can form Ni3C (which is unstable to its elements at 300 °C, and so stands for an impure film)"}}, "one_simulated_cycle": {"about": "Cycle 100 of rev-vdW-DF2's simulation at 50 °C, on each nm². Only the largest amounts are given.", "doses": [{"dose": "Ni(CO)4", "gases_given_off_less_taken_up": {"CO(g)": 1.4, "Ni(CO)4(g)": -0.34}, "left_after_its_purge": {"Ni*": 7.0, "Ni(CO)*": 5.6, "H*": 4.2, "NiI*": 2.3, "NiI2*": 1.5}, "change_in_solids": {"Ni(s)": 0.34}}, {"dose": "SiH2I2", "gases_given_off_less_taken_up": {}, "left_after_its_purge": {"Ni*": 7.0, "Ni(CO)*": 5.6, "H*": 4.2, "NiI*": 2.3, "NiI2*": 1.5}, "change_in_solids": {}}]}, "simulated_window_up_to_400_°C": {"rev-vdW-DF2": "none", "r²SCAN+rVV10": "none", "optB88-vdW": "none", "RPBE": "none", "agreement": "No functional has one.", "rev-vdW-DF2, if every adsorbate crowds every other": "none", "rev-vdW-DF2, if the steps whose tops weren't found have no barrier": "none", "rev-vdW-DF2, if a metal atom can join or leave the film with one halogen, as at a kink": "none"}}